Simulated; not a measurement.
{"formula": "LaAs2", "space_group": "P2_1/c", "property": "Bader charges", "method": {"name": "r²SCAN+rVV10, with Bader's analysis of the density", "program": "our DFT code", "known_error": "In our tests on over 100 crystals, our DFT code's and VASP's mean charges of an element differed by 0.01 e in the median, and by about 0.3 e at most, in perchlorates, where our DFT code's match a calculation with all the electrons."}, "notes": ["Sites are numbered by element in the order of the structure's list, and are given only where an element's atoms differ by 0.05 e or more.", "A Bader charge is not an oxidation state: in a salt it's usually smaller, and in an alloy it also counts how the atoms share the space.", "Our own script averages the atoms' charges, and gives any maximum of the density on a bond between two like atoms of a non-metal or metalloid to those atoms."], "caution": "The crystal's structure or ground state is in some doubt; see the notes after the results.", "structure": {"cell": {"a": 4.238, "b": 6.937, "c": 10.686, "beta": 106.6}, "sites": [["La", "4e", 0.0877, 0.1847, 0.3609], ["As", "4e", 0.2838, 0.6228, 0.4506], ["As", "4e", 0.4646, 0.15, 0.6703]], "relaxed_in": "r²SCAN+rVV10", "starting_structure": "a calculated one from the Materials Project"}, "values": {"mean_charges_e": {"La": 1.62, "As": -0.81}, "charges_of_unlike_sites_e": {"As1": -0.59, "As2": -1.03}, "mean_basin_volumes_Å3": {"La": 22.0, "As": 26.6}}, "ground_state": {"method": "r²SCAN+rVV10", "program": "our DFT code", "energy_above_hull_meV_per_atom": 0, "magnetic_order": "none"}, "notes_on_the_results": {"notes": ["The remaining notes are on the crystal's structure and ground state.", "In r²SCAN+rVV10, a gap as narrow as this crystal's is often half the real one, or less."]}, "run_times": {"this_property": ["Our DFT code, r²SCAN+rVV10 single point with Bader charges (12 atoms, 126 k-points): 9 s on 16 vCPUs (AMD EPYC)."]}}